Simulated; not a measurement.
{"material": "amorphous Sb₁₀Ge₇Se₈₃", "nominal_atomic_percent": {"Ge": 7.0, "Sb": 10.0, "Se": 83.0}, "how_its_cells_were_made": "A learned potential (a NEP) cooled 6 melts of about 100 atoms (starting temperature 1200 K) at 0.7 K/ps, under 0.3 GPa, and another, PET-MAD, annealed them. VASP, in r²SCAN+rVV10 without spin, then relaxed each glass's atoms and volume at 0 K. The melts were cooled under a load, which was chosen to bring six trial glasses near their measured densities. So fast a quench leaves more disorder than a real glass has, and the composition may really crystallise or unmix.", "cell": "Number 1 of 6. One cell's values scatter about the glass's.", "atoms_in_the_cell": {"Ge": 7, "Sb": 10, "Se": 83}, "structure": {"method": "A learned potential's quench, last relaxed in r²SCAN+rVV10 by our DFT code.", "cubic_cell_side_angstrom": 14.551, "positions_angstrom": {"Ge": [[8.38, 2.95, 7.91], [6.29, 8.65, 2.45], [2.48, 7.45, 6.43], [9.61, 6.11, 9.13], [4.81, 5.92, 4.07], [11.61, 9.24, 4.61], [11.22, 6.31, 12.51]], "Sb": [[1.36, 11.74, 13.04], [6.95, 0.01, 5.95], [12.88, 2.27, 6.73], [2.18, 0.64, 0.61], [2.05, 5.11, 10.32], [13.02, 5.63, 0.67], [1.54, 1.58, 8.87], [4.37, 6.86, 12.99], [8.57, 9.19, 8.12], [5.57, 12.3, 11.15]], "Se": [[8.99, 1.0, 9.11], [6.63, 0.52, 9.14], [8.15, 11.13, 0.78], [0.79, 0.29, 2.78], [0.76, 5.95, 5.75], [13.47, 10.7, 13.27], [2.89, 3.98, 14.09], [1.0, 2.97, 0.53], [13.64, 10.5, 4.52], [7.69, 2.47, 5.69], [11.22, 8.62, 12.07], [4.69, 6.56, 6.38], [10.25, 1.77, 12.84], [5.66, 9.1, 12.87], [6.89, 5.34, 1.32], [1.42, 7.39, 0.6], [12.33, 13.8, 4.29], [12.07, 11.94, 11.87], [2.02, 8.02, 8.69], [8.83, 8.81, 12.07], [4.45, 0.63, 5.43], [4.16, 7.65, 2.56], [6.51, 2.04, 13.83], [7.52, 8.71, 4.51], [4.29, 10.06, 11.18], [0.6, 14.19, 13.35], [10.97, 7.96, 8.61], [6.61, 4.04, 9.1], [6.32, 12.01, 8.39], [10.15, 4.46, 7.47], [13.16, 0.37, 10.64], [12.06, 14.42, 8.57], [7.07, 5.25, 3.64], [1.16, 12.51, 2.75], [14.0, 9.88, 10.18], [8.08, 1.33, 2.44], [10.88, 2.53, 0.43], [11.13, 3.78, 3.84], [3.63, 12.97, 5.42], [11.87, 10.98, 7.74], [10.73, 12.69, 13.74], [5.61, 9.97, 7.46], [12.72, 1.25, 1.06], [8.45, 10.44, 10.46], [1.9, 7.71, 12.82], [7.61, 7.59, 0.81], [10.5, 6.03, 0.2], [9.15, 14.24, 13.08], [4.78, 0.67, 12.94], [10.95, 0.69, 5.46], [13.85, 3.75, 9.05], [10.77, 9.11, 2.36], [10.88, 6.07, 3.38], [0.6, 1.06, 6.46], [10.44, 10.97, 5.81], [7.44, 6.97, 8.78], [2.88, 3.16, 11.9], [1.48, 5.66, 3.53], [6.03, 10.94, 1.87], [1.19, 11.67, 10.43], [3.57, 14.38, 8.45], [0.07, 9.29, 8.01], [4.36, 6.4, 10.44], [12.43, 2.6, 10.54], [3.29, 4.15, 3.59], [11.72, 13.87, 2.0], [13.36, 12.8, 7.47], [7.56, 13.86, 3.45], [6.03, 2.27, 10.57], [13.44, 5.54, 12.63], [3.28, 13.61, 10.69], [4.9, 13.05, 13.82], [6.09, 2.25, 1.59], [2.96, 3.68, 8.34], [2.49, 9.55, 5.31], [0.87, 9.23, 3.66], [3.48, 12.42, 3.13], [11.15, 7.12, 5.59], [9.73, 4.99, 11.24], [9.73, 11.28, 2.47], [6.27, 10.59, 5.22], [13.37, 3.42, 4.41], [13.77, 8.14, 0.93]]}}, "density": {"method": "The volume that VASP's r²SCAN+rVV10 gave after the learned potential's quench.", "known_error": "It was about 4% under the measured density in 32 chalcogenide glasses and films.", "g_per_cm3": 4.46}, "thermal_conductivity": {"method": "Calculated by the harmonic theory of Allen and Feldman, in r²SCAN+rVV10 without spin, by our plane-wave PAW DFT code. That relaxed the cell's atoms again at its volume, to 0.003 eV/Å, and found its force constants by perturbation theory, at 300 eV and Γ. They were interpolated to 4×4×4 wavevectors. The long-ranged forces of the Born charges are left out in this cell, where the filled and empty levels at that k-point, which may be a defect's, lie within 0.5 eV, and the levels there are smeared by 0.05 eV. A mode's diffusivity sums its couplings to the others by the heat flux, and we gave that sum's delta function a Gaussian's standard deviation of 0.34 meV, which is four spacings of the lower half of the modes. The modes have Bose–Einstein statistics, and the structure is frozen at every temperature. Anharmonicity, the long free paths of sound waves, any electrons' heat and a film's interfaces are left out.", "known_error": "It usually reads low, and it failed its check on changes. For about 35 chalcogenide glasses and films at room temperature, it gave a median of about 0.75 of the measured value, and 0.6 to 1.15 for eight in ten. Most bulk selenides read about 0.7, as did Ge₂Sb₂Te₅, the best-measured film, while one laboratory's films and two Te-rich glasses mostly read high. It followed the changes among bulk Ge–Ga–Se glasses, but among like tellurides it did worse than assuming none. Other temperatures are unchecked, and many such glasses soften or crystallise below 600 K.", "cautions": ["Some of these results are doubtful; see the notes after them."], "at_300_k_w_per_m_k": 0.141, "along_x_y_and_z_at_300_k_w_per_m_k": [0.132, 0.145, 0.147], "by_temperature_w_per_m_k": {"100 K": 0.132, "150 K": 0.137, "200 K": 0.14, "250 K": 0.141, "300 K": 0.141, "400 K": 0.142, "500 K": 0.142, "600 K": 0.142}, "notes_on_the_results": {"cautions": ["In this cell, some interpolated modes away from Γ are imaginary, and are left out."]}}, "run_times": ["r²SCAN+rVV10 relaxation, perturbation theory and Allen–Feldman sums in our DFT code (100 atoms): 1,201 s on 16 vCPUs (AMD EPYC)."]}